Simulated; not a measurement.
{"formula": "Ca2MgIr3Ga4", "space_group": "P-4m2", "property": "Mössbauer parameters", "of": {"nucleus": "193Ir"}, "method": {"name": "r²SCAN", "program": "dft", "known_error": "These runs use's own PAW data, which differ from the ground state's."}, "notes": ["Spin–orbit coupling is left out, which can move the gradients at and beside Ir. In our tests it moved some heavy elements' by next to nothing, and Bi's in Bi₂Se₃ by over half."], "values": {"sites": {"Ir1": {"isomer_shift_mm_per_s": 0.36, "quadrupole_splitting_mm_per_s": -1.26, "Vzz_1e21_V_per_m2": -8.16, "asymmetry": 0, "Vzz_axis": "along c"}, "Ir2": {"isomer_shift_mm_per_s": 1.25, "quadrupole_splitting_mm_per_s": -2.02, "Vzz_1e21_V_per_m2": -12.9, "asymmetry": 0.27, "Vzz_axis": "along c (towards a neighbouring Ga)"}}, "mean_isomer_shift_mm_per_s": 0.95}, "structure": {"cell": {"a": 4.107, "c": 11.064}, "sites": [["Ca", "2g", 0, 0.5, 0.2653], ["Mg", "1a", 0, 0, 0], ["Ir", "1b", 0.5, 0.5, 0], ["Ir", "2g", 0, 0.5, 0.6316], ["Ga", "1c", 0.5, 0.5, 0.5], ["Ga", "1d", 0, 0, 0.5], ["Ga", "2g", 0, 0.5, 0.8548]], "relaxed_in": "r²SCAN", "starting_structure": "a calculated one from the Alexandria database"}, "ground_state": {"method": "r²SCAN", "program": "dft", "energy_above_hull_meV_per_atom": 62, "magnetic_order": "none"}, "notes_on_the_results": {"notes": ["The parameters are for atoms at rest. Velocities are for the γ ray of 73 keV. The splitting has the sign of eQVzz, for the ground level's tabulated quadrupole moment Q of +751 mb (Stone, IAEA, INDC(NDS)-0833, 2021). A site's number counts its element's sites in the structure's order.", "By Löwdin's projections in the DFT code, Ir1's d orbitals hold 8.27 electrons, and dxy + dx²−y² − (dxz + dyz)/2 − dz² is +0.01, with z along the axis of Vzz; Ir2's d orbitals hold 8.23 electrons, and dxy + dx²−y² − (dxz + dyz)/2 − dz² is +0.11, with z along the axis of Vzz. These counts move charge from anions to cations, so they compare only between sites with like neighbours, and to about 0.03 electron. A positive imbalance makes Vzz more positive, but uneven p orbitals, which aren't counted, often outweigh it.", "The isomer shift is against Ir metal, from the density at the nucleus by a straight line that is fitted to the measured shifts of 7 sites. So few sites make the known error itself unsure, and five of them are complex ions, which we calculated in salts of our own choice."]}, "run_times": {"this_property": ["r²SCAN single point with electric field gradients (10 atoms, 2,000 k-points): 2.6 min on 4 vCPUs (Intel Xeon).", "r²SCAN single point with electric field gradients on a coarser k-mesh as a check (10 atoms, 968 k-points): 92 s on 4 vCPUs (Intel Xeon).", "r²SCAN single point (10 atoms, 432 k-points): 37 s on 4 vCPUs (AMD EPYC).", "Together these used 19 vCPU-minutes."]}}